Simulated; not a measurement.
{"formula": "Cs2MnO4", "space_group": "Pnma", "property": "magnetic ordering temperature, exchange couplings and magnons", "method": {"name": "r²SCAN+U (U = 1.7 eV on Mn) fit to collinear orders' energies, with a classical Monte Carlo", "program": "The DFT code and UppASD 6.0.2", "known_error": "On oxides and fluorides with a U it was mostly too low, and came within a quarter of the measured ordering temperature for 7 of 9 in our first test but only 1 of 11 in a second, where it gave 0.1 to 2 times the measured one, and it was far too high for a ferromagnetic iodide."}, "notes": ["These values belong to the calculated collinear order, which may well not be the real one, and another order would have others.", "The couplings are from the energies of collinear orders, with the relaxed crystal held. 15 runs were made, in cells of up to 56 atoms. The k-meshes have 24 to 36 points.", "The model leaves out anisotropy, which can hold a collinear order against a small gain.", "The Curie–Weiss temperature is much rougher than an ordering temperature, and can have the wrong sign where couplings compete.", "A coupling's neighbours are the number of such pairs that an atom of its first site has, on average.", "With the same couplings, quantum spins S would have mean-field and Curie–Weiss temperatures (S + 1)/S times as large as these classical ones.", "With a U the couplings and magnons may still be too strong. Classical spins order too low, which can hide that in the temperature.", "The remaining notes are on the crystal's structure and ground state.", "In our tests on oxides, the gap in r²SCAN with a U missed measured ones by 0.5 eV on average, and was about as often too wide as too narrow.", "r²SCAN+U can choose the wrong magnetic order, or give one to a crystal that really has none."], "caution": "Some of these results are doubtful; see the notes after them.", "structure": {"cell": {"a": 8.421, "b": 6.307, "c": 11.141}, "sites": [["Cs", "4c", 0.0143, 0.25, 0.1939], ["Cs", "4c", 0.3321, 0.25, 0.9099], ["Mn", "4c", 0.2641, 0.25, 0.5804], ["O", "4c", 0.2075, 0.25, 0.439], ["O", "4c", 0.4583, 0.25, 0.5849], ["O", "8d", 0.1929, 0.0387, 0.6475]], "relaxed_in": "r²SCAN+U (U = 1.7 eV on Mn)", "starting_structure": "a measured one from the Crystallography Open Database"}, "values": {"curie_temperature_K": null, "mean_field_temperature_K": null, "curie_weiss_temperature_K": 1.6, "model_keeps_the_order": false, "magnon_bandwidth_meV": null, "mean_spins_with_what_they_induce_μB": {"Mn": 1.0}, "chief_couplings": [{"pair": "Mn–Mn", "distance_Å": 5.38, "neighbours": 2, "J_meV": 0.11}, {"pair": "Mn–Mn", "distance_Å": 5.66, "neighbours": 2, "J_meV": -0.04}, {"pair": "Mn–Mn", "distance_Å": 5.74, "neighbours": 2, "J_meV": 0.12}, {"pair": "Mn–Mn", "distance_Å": 6.31, "neighbours": 2, "J_meV": -0.19}, {"pair": "Mn–Mn", "distance_Å": 6.41, "neighbours": 4, "J_meV": 0.05}, {"pair": "Mn–Mn", "distance_Å": 8.42, "neighbours": 2, "J_meV": -0.01}, {"pair": "Mn–Mn", "distance_Å": 8.47, "neighbours": 4, "J_meV": 0.05}]}, "ground_state": {"method": "r²SCAN+U", "program": "dft", "energy_above_hull_meV_per_atom": 0, "magnetic_order": "ferromagnetic", "kind_of_order_is_decided_in_this_method": false}, "notes_on_the_results": {"notes": ["They are fitted to E = −Σ J e·e over pairs of unit vectors, so a positive J favours parallel spins. There are 7 couplings, out to 8.5 Å, which take in those of longer bonds. The fit misses the energies by 0.00 meV per spin, where those energies span 0.81 meV per spin. One of the orders lies 0.13 meV per spin below the calculated order.", "All of one atom's couplings add up to: Mn +0.41 meV.", "Cooled in UppASD, the model ends in a spiral with a period of about 8.6 Å, 0.14 meV per spin below this order. That gain is 40.2% of the cooled state's energy. In that state the Mn–Mn pairs at 6.31 Å that are parallel in this order have a mean cosine of −0.97, and the Mn–Mn pairs at 6.41 Å that are parallel in this order have a mean cosine of −0.12.", "In a classical Monte Carlo (UppASD) the cooled state orders at 1.3 K, against 2.6 K in mean field. Since that state isn't the collinear order that was calculated, neither of its temperatures is given as a value.", "The remaining notes are on the crystal's structure and ground state.", "The magnetic order is undecided, since the lowest states are too close to rank with confidence.", "The gap depends on the order: in r²SCAN+U and on the same k-points, another state, with opposed spins and no net moment, has a gap that is 0.20 eV wider."]}, "run_times": {"this_property": ["r²SCAN+U single point, 15 runs (spin-polarised): from 18 s (28 atoms, 36 k-points) to 69 s (56 atoms, 24 k-points) on 16 vCPUs, summing to 10 min.", "UppASD, classical Heisenberg Monte Carlo temperature scan with the model's ground state (4 spins and 36 couplings per cell, supercells of some thousands of spins): 37 s on 16 vCPUs (AMD EPYC).", "Together these used 2.9 vCPU-hours."]}}